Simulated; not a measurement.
{"formula": "TaFeRh2", "space_group": "P4/mmm", "property": "Bader charges", "method": {"name": "r²SCAN, with Bader's analysis of the density", "program": "our DFT code", "known_error": "In our tests on over 100 crystals, our DFT code's and VASP's mean charges of an element differed by 0.01 e in the median, and by about 0.3 e at most, in perchlorates, where our DFT code's match a calculation with all the electrons."}, "notes": ["A Bader charge is not an oxidation state: in a salt it's usually smaller, and in an alloy it also counts how the atoms share the space.", "Our own script averages the atoms' charges, and gives any maximum of the density on a bond between two like atoms of a non-metal or metalloid to those atoms.", "Electrons between the atoms, as in an electride, count as an atom's unless the density has a maximum there.", "The values leave out spin–orbit coupling.", "The remaining notes are on the crystal's structure and ground state.", "r²SCAN puts the magnetic metals Cr, Fe and Co too low in energy beside many of their compounds, so one that has been made can seem unstable, most of all where that element is among its competing phases.", "r²SCAN can give a metal moments that are too large, or that the real one lacks, and can choose the wrong order."], "values": {"mean_charges_e": {"Ta": 1.43, "Fe": 0.3, "Rh": -0.87}, "mean_basin_volumes_Å3": {"Ta": 12.7, "Fe": 11.2, "Rh": 16.5}}, "structure": {"cell": {"a": 3.934, "c": 3.672}, "sites": [["Ta", "1a", 0, 0, 0], ["Fe", "1c", 0.5, 0.5, 0], ["Rh", "2e", 0, 0.5, 0.5]], "relaxed_in": "r²SCAN", "starting_structure": "a calculated one from the Alexandria database"}, "ground_state": {"method": "r²SCAN", "program": "our DFT code", "energy_above_hull_meV_per_atom": 16, "magnetic_order": "ferromagnetic"}, "run_times": {"this_property": ["Our DFT code, r²SCAN single point with Bader charges (4 atoms, 3,718 k-points, spin-polarised): 59 s on 4 vCPUs (AMD EPYC)."]}}